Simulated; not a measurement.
{"formula": "Mg3WRh4", "space_group": "I4/mmm", "property": "electric field gradients and quadrupole couplings", "method": {"name": "r²SCAN", "program": "dft", "known_error": "In our tests on 74 crystals, 83 quadrupole couplings of various elements lay typically 10% from the measured ones, and within 25% four times in five, though small ones can be far off."}, "notes": ["The gradients are for atoms at rest. Vzz is the tensor's principal value of largest size. A coupling is the size of eQVzz/h, for the isotope's tabulated quadrupole moment Q (Stone, IAEA, INDC(NDS)-0833, 2021). A site's number counts its element's sites in the structure's order.", "Spin–orbit coupling is left out, which can move the gradients at and beside W. In our tests it moved some heavy elements' by next to nothing, and Bi's in Bi₂Se₃ by over half.", "We haven't compared a gradient at W with measurement, so the known error doesn't cover it."], "caution": "Some of these results are doubtful; see the notes after them.", "structure": {"cell": {"a": 4.356, "c": 12.404}, "sites": [["Mg", "2a", 0, 0, 0], ["Mg", "4e", 0, 0, 0.2472], ["W", "2b", 0, 0, 0.5], ["Rh", "8g", 0, 0.5, 0.1194]], "relaxed_in": "r²SCAN", "starting_structure": "a guess, made by putting other elements into another crystal's structure, and relaxing or resizing it with learned potentials"}, "values": {"sites": {"Mg1": {"Vzz_1e21_V_per_m2": 0.12, "asymmetry": 0.0, "Vzz_axis": "along c", "isotope": "25Mg", "quadrupole_coupling_size_MHz": 0.576, "highest_NQR_line_MHz": 0.173}, "Mg2": {"Vzz_1e21_V_per_m2": -0.11, "asymmetry": 0.0, "Vzz_axis": "along c", "isotope": "25Mg", "quadrupole_coupling_size_MHz": 0.518, "highest_NQR_line_MHz": 0.155}, "W": {"Vzz_1e21_V_per_m2": -1.11, "asymmetry": 0.0}, "Rh": {"Vzz_1e21_V_per_m2": 3.87, "asymmetry": 0.22}}}, "ground_state": {"method": "r²SCAN", "program": "dft", "energy_above_hull_meV_per_atom": 9, "magnetic_order": "none"}, "notes_on_the_results": {"notes": ["At W and Rh, a coarser mesh of k-points may change the gradient by up to a quarter, or by 0.04 × 10²¹ V/m² where it is small."]}, "run_times": {"this_property": ["r²SCAN single point with electric field gradients (8 atoms, 4,000 k-points): 14 s on 16 vCPUs (AMD EPYC).", "r²SCAN single point with electric field gradients (8 atoms, 1,728 k-points): 24 s on 4 vCPUs (AMD EPYC).", "Together these used 5.3 vCPU-minutes."]}}